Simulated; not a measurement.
{"formula": "Ni2NbSn", "space_group": "Fm-3m", "property": "sound speeds, the Debye temperature, and rough estimates of the thermal conductivity", "method": {"name": "Christoffel's equation for sound, starting from the crystal as relaxed in AM05", "program": "VASP 6.6.1", "run_in": "AM05", "by_quantity": ["Debye temperature, longitudinal speed of sound, transverse speed of sound: AM05, from the elastic constants"], "in_general": "The elastic constants, from strained cells in the ground state's own method, give the speeds and the Debye temperature. Cahill's model gives the conductivity of a glass, and Slack's formula a rough one for the crystal, with no scattering calculated and the anharmonicity guessed from Poisson's ratio. In our test on 51 measured crystals, with r²SCAN's elastic constants, Slack's was typically off by a factor of 2.6, either way. The ground state's own program gives the stresses. Our own scripts fit the elastic constants to them, and apply the published formulas."}, "structure": {"cell": {"a": 6.111}, "sites": [["Ni", "8c", 0.25, 0.25, 0.25], ["Nb", "4a", 0, 0, 0], ["Sn", "4b", 0.5, 0.5, 0.5]], "relaxed_in": "AM05", "starting_structure": "a measured one from the Crystallography Open Database"}, "values": {"longitudinal_sound_speed_of_a_polycrystal_in_km/s": 5.1, "shear_sound_speed_of_a_polycrystal_in_km/s": 2.1, "Debye_mean_of_the_sound_speeds_in_km/s": 2.27, "highest_sound_speed_in_any_direction_in_km/s": 5.66, "lowest_sound_speed_in_any_direction_in_km/s": 1.2, "acoustic_impedance_of_a_polycrystal_in_MRayl": 48.9, "Debye_temperature_from_the_elastic_constants_in_K": 279, "least_lattice_thermal_conductivity_at_300_K_by_Cahill's_model_in_W/(m_K)": 0.79, "lattice_thermal_conductivity_at_300_K_by_Slack's_formula_in_W/(m_K)": null}, "notes_on_the_results": {"notes": ["Sound, from the elastic constants by VASP's AM05: in a polycrystal 5.10 km/s lengthwise and 2.10 in shear, from a bulk modulus of 193 GPa, a shear modulus of 42.2 GPa and a density of 9.57 g/cm³. Its acoustic impedance is 48.9 MRayl.", "The three waves' speeds in km/s are 4.70, 2.98 and 2.98 along a. Over all directions they range from 1.20 to 5.66.", "Debye temperature: 279 K, from a mean speed of 2.27 km/s, which is over the single crystal's directions and weights the slowest waves most.", "Cahill's model gives 0.79 W/(m K) at 300 K for the conductivity that its lattice would have as a glass, which is roughly the least that it could have.", "In AM05 it is a metal, whose electrons carry and scatter heat, so Slack's estimate is left out."]}, "run_times": {"this_calculation": ["The learned potential PET-OMat, finite-difference Hessian to precondition DFT's relaxation, 2 runs (4 atoms): 10 to 11 s each on 4 vCPUs (Intel Xeon).", "VASP, AM05 relaxation in a fixed cell for the elastic constants, 2 runs (4 atoms, 17×17×17 k-mesh): 8.8 min (3 steps) and 9.2 min (2 steps) on 16 vCPUs.", "Together these used 4.8 vCPU-hours."]}}